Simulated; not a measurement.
{"formula": "La2Rh4CuSn3", "space_group": "P-4m2", "property": "electric field gradients and quadrupole couplings", "method": {"name": "r²SCAN", "program": "dft", "known_error": "In our tests on 74 crystals, 83 quadrupole couplings of various elements lay typically 10% from the measured ones, and within 25% four times in five, though small ones can be far off."}, "notes": ["The gradients are for atoms at rest. Vzz is the tensor's principal value of largest size. A coupling is the size of eQVzz/h, for the isotope's tabulated quadrupole moment Q (Stone, IAEA, INDC(NDS)-0833, 2021). A site's number counts its element's sites in the structure's order.", "Spin–orbit coupling is left out, which can move the gradients at and beside Sn. In our tests it moved some heavy elements' by next to nothing, and Bi's in Bi₂Se₃ by over half."], "caution": "Some of these results are doubtful; see the notes after them.", "values": {"sites": {"La": {"Vzz_1e21_V_per_m2": 3.08, "asymmetry": 1.0, "isotope": "139La", "quadrupole_coupling_size_MHz": 15.3, "highest_NQR_line_MHz": 2.94}, "Rh1": {"Vzz_1e21_V_per_m2": 1.92, "asymmetry": 0.0}, "Rh2": {"Vzz_1e21_V_per_m2": 1.99, "asymmetry": 0.0}, "Rh3": {"Vzz_1e21_V_per_m2": -4.41, "asymmetry": 0.92}, "Cu": {"Vzz_1e21_V_per_m2": 0.08, "asymmetry": 0.0, "Vzz_axis": "along c", "isotope": "63Cu", "quadrupole_coupling_size_MHz": 0.448, "highest_NQR_line_MHz": 0.224}, "Sn1": {"Vzz_1e21_V_per_m2": -9.06, "asymmetry": 0.0}, "Sn2": {"Vzz_1e21_V_per_m2": -6.46, "asymmetry": 0.12}}}, "structure": {"cell": {"a": 4.366, "c": 10.96}, "sites": [["La", "2g", 0, 0.5, 0.2601], ["Rh", "1a", 0, 0, 0], ["Rh", "1b", 0.5, 0.5, 0], ["Rh", "2g", 0, 0.5, 0.6319], ["Cu", "1c", 0.5, 0.5, 0.5], ["Sn", "1d", 0, 0, 0.5], ["Sn", "2g", 0, 0.5, 0.8706]], "relaxed_in": "r²SCAN", "starting_structure": "a calculated one from the Alexandria database"}, "ground_state": {"method": "r²SCAN", "program": "dft", "energy_above_hull_meV_per_atom": 46, "magnetic_order": "none"}, "notes_on_the_results": {"notes": ["At Cu, a coarser mesh of k-points changes the gradient by 11%.", "By Löwdin's projections, Cu's d orbitals hold 9.73 electrons, and dxy + dx²−y² − (dxz + dyz)/2 − dz² is −0.02, with z along the axis of Vzz. These counts move charge from anions to cations, so they compare only between sites with like neighbours, and to about 0.03 electron. A positive imbalance makes Vzz more positive, but uneven p orbitals, which aren't counted, often outweigh it.", "At La, Rh1, Rh2, Rh3, Sn1 and Sn2, a coarser mesh of k-points may change the gradient by up to a quarter, or by 0.04 × 10²¹ V/m² where it is small.", "Where the asymmetry is near 1, Vzz's sign and axis say little."]}, "run_times": {"this_property": ["r²SCAN single point with electric field gradients, 2 runs (10 atoms): 19 s (968 k-points) and 56 s (1,960 k-points) on 16 vCPUs (Intel Xeon).", "r²SCAN single point (10 atoms, 432 k-points): 68 s on 4 vCPUs (Intel Xeon).", "Together these used 25 vCPU-minutes."]}}